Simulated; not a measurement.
{"property": "migration barrier of a dopant or an impurity", "host": "ZnSe", "host_structure": "zinc-blende", "guest": "P", "defect": "interstitial P", "charge": 1, "unpaired_electrons": 0, "choice_of_charge": "A rough first look in r²SCAN tried the charges +3, +1, 0 and −1. This one was taken as the lowest of those over part of the gap. It needn't be the stable one at a given Fermi level.", "definition": "The highest point of the lowest path that was found on which the guest can travel without end in at least one direction, counted from the defect's lowest form (a form is a relaxed local minimum), at a fixed charge and spin. As for diffusion in equilibrium, the path needn't pass through that form, though a guest that starts there has to get out of it first. The guest may take a host atom's site while that atom stays beside it (within 3.3 Å for the lowest form, unless the path has a lower one, and about 4.7 Å on the way, or 0.3 Å more in the larger cell). It leaves out the energy to form the defect, and any trapping at others.", "method": "Plane-wave PAW DFT in our DFT code, on the host's r²SCAN lattice, with the supercell fixed and all atoms free. Forms were relaxed from many starts and joined by climbing-image elastic bands, in r²SCAN at 420 eV, in 64 sites with 2×2×2 k-points. The search then went on from its low forms and hops in 128 sites with one mean-value k-point. In all it took 127 relaxations and 82 bands in r²SCAN. r²SCAN's barrier is from single points on the deciding structures, at 520 eV with 2×2×2 k-points. HSE06's adds to each of those the change from r²SCAN to HSE06 in the 64-site cell, where both relaxed the forms and the bands. HSE06 had no search of its own. The barrier has no spin polarisation. Single points at 420 eV, with the searches' k-points, then tested the lowest form and the highest saddle against r²SCAN's triplet and, if that lay under 2.5 eV above, against a start with opposite spins. Warnings about magnetism can come from those. A charged cell has a uniform background, and no correction, which would nearly cancel in a barrier. There is no zero-point, thermal, spin–orbit or added dispersion term.", "known_errors": "Against measured barriers of interstitials, r²SCAN missed 13 in covalent semiconductors, mostly silicon, by 0.11 eV on average (at worst 0.75 too low); 5 of H, Li and He in TiO₂, SnO₂ and In₂O₃ by 0.42 eV on average (at worst 1.15 too low); and 10 loosely measured ones, most in nitrides, by 0.43 eV on average (at worst 1.15 too low). HSE06 did about as well. None was of a halogen or in HfO₂, ZrO₂ or Al₂O₃, and a measured barrier can include trapping or be along a harder direction. The search can miss a lower form or path. A second one, with other random starts and twice the effort, moved 3 of 97 barriers by over 0.1 eV. VASP, on the same structures, came within 0.02 eV of 18 r²SCAN barriers of closed-shell defects in hosts with a gap, on average, and 0.11 at worst.", "migration_barrier_eV": {"r2SCAN": 0.73, "HSE06": 0.83}, "r2SCAN_barrier_is_for_travel": "in all three dimensions", "directions": {"about": "These are r²SCAN's as relaxed, and those by extent count from form A. Directions and planes are in the conventional cell, and stand for their equivalents, which together may span more dimensions than one path does. All but the lowest had a lighter search, and so are upper bounds.", "r2SCAN_barriers_by_extent_of_travel_eV": {"in all three dimensions": 0.72}}, "path": {"about": "Structures and energies here are r²SCAN's as relaxed, before the final single points, and energies count from form A. A letter stands for all of a form's copies by symmetry, and a hop may be taken either way. Up to five of the lowest forms are listed, with those on the path. Other atoms than those named may lie well off their sites.", "forms": {"A": {"r2SCAN_energy_eV": 0.0, "is": "P between the sites. Nearest to the guest are 1 Zn at 2.23 Å and 2 Se at 2.33 to 2.35 Å."}, "B": {"r2SCAN_energy_eV": 0.37, "is": "P 0.9 Å from a site of Se, with a displaced Se atom 2.1 Å from it. Nearest to the guest are 1 Se at 2.12 Å and 2 Zn at 2.31 to 2.33 Å."}, "C": {"r2SCAN_energy_eV": 0.55, "is": "P 0.3 Å from a site of Se, with a displaced Se atom 2.3 Å from it. Nearest to the guest are 1 Se at 2.28 Å and 3 Zn at 2.33 to 2.40 Å."}, "D": {"r2SCAN_energy_eV": 0.87, "is": "P 0.7 Å from a site of Zn, with a displaced Zn atom 2.3 Å from it. Nearest to the guest are 1 Zn at 2.30 Å and 3 Se at 2.53 to 2.56 Å."}}, "hops": [{"hop": 1, "between": ["B", "A"], "largest_moves": "P by 2.0 Å and Se by 1.2 Å", "r2SCAN_energies_along_it_eV": [0.37, 0.45, 0.62, 0.72, 0.67, 0.65, 0.43, 0.15, 0.0], "is_the_highest": true}, {"hop": 2, "between": ["B", "B"], "largest_moves": "Se by 1.3 Å", "r2SCAN_energies_along_it_eV": [0.33, 0.38, 0.47, 0.37, 0.37]}, {"hop": 3, "between": ["A", "A"], "largest_moves": "Zn by 1.5 Å and P by 0.7 Å", "r2SCAN_energies_along_it_eV": [0.04, 0.22, 0.46, 0.41, 0.13, 0.03]}], "a_sequence_of_hops_that_repeats": [1, 2, 1, 3], "at_the_highest_saddle": "Nearest to the guest are 1 Se at 2.18 Å and 1 Zn at 2.31 Å."}, "other_spins_with_energies_over_this_lowest_form": [{"unpaired_electrons": 2, "lowest_form_eV": {"r2SCAN_in_the_smaller_cell": 0.27}, "top_of_its_path_eV": {"r2SCAN_in_the_smaller_cell": 0.77}}], "r2SCAN_as_relaxed_by_sites_in_the_supercell_eV": {"64": 0.7, "128": 0.72, "64, for the larger cell's form and saddle": 0.7}, "structures": {"about": "The cells are the host's r²SCAN ones. The atoms are those within 4.5 Å of the guest, in Å from it, as r²SCAN relaxed them. The saddle needn't lie beside the lowest form.", "space_group": "F-43m (216)", "conventional_cell_ang": [[5.666, 0.0, 0.0], [0.0, 5.666, 0.0], [0.0, 0.0, 5.666]], "supercell_ang": [[0.0, 11.332, 11.332], [11.332, 0.0, 11.332], [11.332, 11.332, 0.0]], "lowest_form": ["P 0.00 0.00 0.00", "Zn -0.60 -0.56 2.08", "Se 0.77 -2.09 -0.68", "Se -2.11 0.81 -0.63", "Zn 2.27 -0.54 -1.96", "Zn -0.60 2.32 -1.95", "Zn 2.11 2.17 1.07", "Se 0.95 1.03 2.96", "Se 0.78 0.84 -3.32", "Se 3.56 0.79 -0.36", "Se 0.74 3.62 -0.36", "Se -2.19 -2.12 2.70", "Zn -0.81 -3.54 -1.92", "Zn -3.57 -0.74 -1.90", "Zn 2.14 -3.41 1.07", "Zn -3.46 2.20 1.10", "Se -2.11 -2.05 -3.31"], "highest_saddle": ["P 0.00 0.00 0.00", "Se 1.50 1.58 -0.21", "Zn -0.63 -0.82 -2.07", "Zn 2.52 -0.56 0.96", "Zn -0.74 2.42 1.10", "Se 0.76 -1.85 2.15", "Se -2.23 -2.06 -0.59", "Se -2.17 0.93 2.36", "Zn -0.70 -3.39 0.77", "Zn -3.51 -0.53 0.86", "Zn -0.65 -0.46 3.68", "Se -1.93 0.85 -3.33", "Se 0.86 -2.01 -3.49", "Zn 2.50 2.50 -2.25", "Se 3.69 -1.93 -0.62", "Se -1.98 3.71 -0.55"]}, "warnings_in_any_run_including_those_set_aside": {"cutoff_below_recommended": "The cutoff of 420 eV is below the recommended 500 eV.", "neb_end_point": "The first end point has a residual force of 0.0519 eV/Å, so the barrier from this end point is underestimated.", "lost_moment": "An atom or the cell lost its initial magnetic moment."}, "run_times": ["a first look at one charge, with several r²SCAN relaxations side by side, in our DFT code (65 atoms): 1,566 s on 16 vCPUs (AMD EPYC).", "a stretch of the search, which is many r²SCAN relaxations and elastic bands, in our DFT code, 6 runs (65 to 129 atoms): 4,731 to 6,348 s each on 16 vCPUs (AMD EPYC).", "r²SCAN single point, in our DFT code, 6 runs (65 atoms): 45 to 87 s each on 16 vCPUs (AMD EPYC).", "a stretch of the search, which is many r²SCAN relaxations and elastic bands, in our DFT code, 3 runs (65 atoms): 3,555 to 6,204 s each on 32 vCPUs (AMD EPYC).", "r²SCAN single point, at the higher cutoff and on the finer mesh, in our DFT code, 2 runs (129 atoms): 227 to 249 s each on 16 vCPUs (AMD EPYC).", "relaxations in r²SCAN and then in HSE06, in our DFT code (65 atoms): 293 s on 16 vCPUs (AMD EPYC).", "elastic bands in r²SCAN and then in HSE06, with their ends' relaxations, in our DFT code (65 atoms): 3,353 s on 16 vCPUs (AMD EPYC).", "HSE06 single point, in our DFT code (65 atoms): 350 s on 16 vCPUs (AMD EPYC).", "r²SCAN single points that test a closed shell against spin-polarised states, in our DFT code (129 atoms): 488 s on 16 vCPUs (AMD EPYC).", "r²SCAN and HSE06 single points that test a closed shell against spin-polarised states, in our DFT code, 2 runs (65 atoms): 1,915 to 2,578 s each on 16 vCPUs (AMD EPYC)."]}